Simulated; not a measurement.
{"formula": "MgIr2Si", "space_group": "Cmcm", "property": "relaxed structure and formation energy", "method": {"name": "r²SCAN", "program": "our DFT code", "known_error": "On alloys and other crystals with few anions or none in our tests, it missed measured formation enthalpies by 0.05 eV per atom and volumes by 1.5% on average. Its competing phases and elements may have used any of our builds. Put on one zero, their energies agreed within 0.13 meV per atom in nine of ten, but about one magnetic run in fifty ended in another state."}, "notes": ["A learned potential took the relaxation's first steps, and DFT finished it. No distortion of lower symmetry was looked for, except any that an order of spins or orbitals brings, so the crystal may be unstable against one.", "The values with spin–orbit coupling rest on a further run, with no atom moved. All the others leave it out. In our tests on six compounds, our DFT code and VASP differed by 0.01 eV per atom on average in the coupling's effect on the formation energy.", "The hull is built from a list of measured and predicted phases of these elements, in the same method. Most of those were relaxed by a learned potential and then loosely by DFT, which in a few left the potential's cell as it was.", "In our tests the cohesive energies of 22 transition metals missed by 0.4 eV per atom on average, and a compound carries its elements' errors in proportion.", "The states at the Fermi level are averaged over about 0.1 eV.", "The formation energy is relative to hcp Mg, fcc Ir and diamond Si."], "values": {"formation_energy_eV_per_atom": -0.598, "energy_above_hull_meV_per_atom": 61, "cohesive_energy_eV_per_atom": 5.75, "band_gap_eV": 0.0, "states_at_fermi_level_per_eV_per_atom": 0.62, "unenhanced_sommerfeld_coefficient_mJ_per_K2_per_mol_of_atoms": 1.47, "density_g_per_cm3": 12.72, "volume_Å3_per_atom": 14.26, "magnetic_order": "none", "formation_energy_with_spin_orbit_eV_per_atom": -0.574, "band_gap_with_spin_orbit_eV": 0.0, "states_at_fermi_level_with_spin_orbit_per_eV_per_atom": 0.59, "dimensions_of_bonding": 3, "is_polar": false, "nearest_neighbours_Å": {"Ir–Si": 2.42, "Mg–Ir": 2.77}, "neighbours": {"Mg": "8 Ir at 2.77 Å, 3 Si (1 at 2.83 and 2 at 2.90 Å) and 2 Mg at 2.95 Å", "Ir": "3 Si (1 at 2.42 and 2 at 2.44 Å), 4 Mg at 2.77 Å and 5 Ir (2 at 2.88, 1 at 2.93 and 2 at 2.95 Å)", "Si": "6 Ir (2 at 2.42 and 4 at 2.44 Å) and 3 Mg (1 at 2.83 and 2 at 2.90 Å)"}, "shortest_distances_of_other_pairs_Å": {"Si–Si": 2.95}, "lowest_mixture_of_other_formulas": [{"formula": "Mg2Ir3Si", "space_group": "Cmmm", "share_of_atoms": 0.536, "formation_energy_eV_per_atom": -0.611, "structure_is_by_analogy": true}, {"formula": "Mg4Ir13Si9", "space_group": "Pmmn", "share_of_atoms": 0.464, "formation_energy_eV_per_atom": -0.713, "structure_is_by_analogy": true}], "energy_above_that_mixture_meV_per_atom": 61}, "structure": {"cell": {"a": 2.953, "b": 10.66, "c": 7.247}, "sites": [["Mg", "4c", 0, 0.0253, 0.25], ["Ir", "8f", 0, 0.364, 0.0299], ["Si", "4c", 0, 0.7594, 0.25]], "relaxed_in": "r²SCAN", "before_relaxation": {"source": "a calculated one from the Open Quantum Materials Database", "space_group": "Cmcm", "cell": {"a": 2.975, "b": 10.755, "c": 7.282}, "sites": [["Mg", "4c", 0, 0.0255, 0.25], ["Ir", "8f", 0, 0.3648, 0.0297], ["Si", "4c", 0, 0.7588, 0.25]]}}, "notes_on_the_results": {"notes": ["Another structure of this formula, one from Alexandria in space group P4/mmm, lies 37 meV per atom below the crystal. That structure has a formation energy of −0.634 eV per atom and 14.0 Å³ per atom, and is listed with 4 atoms in its primitive cell. On its own mesh of k-points, that structure's gap is zero in r²SCAN.", "No lower state came from starting with parallel or opposed spins. The first, coarse run had moments, which died in the relaxation."]}, "run_times": {"relaxation_and_ground_state": ["The learned potential PET-MAD, first guess at the structure, which DFT may not use (8 atoms): 11 s on 4 vCPUs (AMD EPYC).", "Our DFT code, r²SCAN single point, 9 runs (8 atoms): from 10 s (288 k-points, spin-polarised, light settings) to 47 s (864 k-points) on 4 vCPUs, summing to 3.3 min.", "Our DFT code, r²SCAN single point, 2 runs (16 atoms, 144 k-points, spin-polarised, light settings): 6 to 18 s each on 16 vCPUs.", "Our DFT code, r²SCAN relaxation, 2 runs (8 atoms, 320 k-points, spin-polarised, 7 steps): 39 to 54 s each on 16 vCPUs (Intel Xeon).", "Our DFT code, r²SCAN single point with band energies (8 atoms, 432 k-points, bands at 355 k-points): 7 s on 16 vCPUs (AMD EPYC).", "Our DFT code, r²SCAN single point with density of states (8 atoms, 192 k-points, 1,536-point k-mesh for the density of states): 8 s on 16 vCPUs (Intel Xeon).", "Our DFT code, r²SCAN+SOC single point with density of states (8 atoms, 192 k-points, 1,536-point k-mesh for the density of states): 44 s on 16 vCPUs (Intel Xeon).", "Together these used 61 vCPU-minutes."]}}